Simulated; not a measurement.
{"formula": "Ta2VW3", "space_group": "P4/mmm", "property": "optical response and colour of a metal", "method": {"name": "r²SCAN", "program": "dft", "known_error": "In our tests on 21 metals, its reflectance near 633 nm missed the measured one by 4 percentage points in the median, but by 19 to 28 in copper, TiN and AuAl₂, and in an earlier test by 38 in VN."}, "notes": ["The spectrum is that of independent particles, without local fields or spin–orbit coupling. The free electrons' damping isn't calculated, but taken as 0.1 eV. The transitions between bands are smeared by 0.1 eV, and their lifetimes, which would smooth peaks and dips, are left out.", "A reflectance is a flat surface's at normal incidence, and the colour is that of its mirror reflection in daylight. They and ε are means over polarisations. The film is free-standing and has that mean ε, and the sunlight is AM1.5G. The sphere is far smaller than the wavelength, and a value for a range is a mean over photon energy.", "The lowest plasmon is taken as the first energy at which ε₁ rises through zero with an ε₂ under 2, or under 5 if that zero is sharp. The strongest peak of energy loss can lie far higher. Over 8 eV ε₁ often grazes zero, so the plasmon can be many eV wide, and another zero could have counted. Its energy hasn't been tested against measurement."], "structure": {"cell": {"a": 3.178, "c": 9.532}, "sites": [["Ta", "2g", 0, 0, 0.3295], ["V", "1a", 0, 0, 0], ["W", "1d", 0.5, 0.5, 0.5], ["W", "2h", 0.5, 0.5, 0.1566]], "relaxed_in": "r²SCAN", "starting_structure": "a calculated one from the Alexandria database"}, "values": {"unscreened_plasma_energy_of_free_electrons_eV": 7.35, "least_unscreened_plasma_energy_over_polarisations_eV": 6.74, "polarisation_of_plasmon_and_onset": "across c", "lowest_plasmon_eV": 15.1, "interband_onset_eV": null, "reflectance_percent": {"450 nm": 52, "550 nm": 52, "633 nm": 54, "650 nm": 56}, "permittivity_at_633_nm": {"ε1": -1.7, "ε2": 19}, "interband_ε2": {"0.5 eV": 29, "0.75 eV": 22, "1 eV": 22, "1.25 eV": 22, "1.5 eV": 23, "2 eV": 18, "3 eV": 19, "5 eV": 23}, "plasmonic_quality_−ε1/ε2_at_633_nm": 0.09, "colour_CIELAB": {"L*": 78, "a*": 1, "b*": 0, "C*": 1}, "sunlight_absorbed_by_an_opaque_piece_percent": 35, "daylight_through_a_10_nm_film_percent": 22, "width_of_hyperbolic_range_eV": 0.0, "absorption_of_a_small_sphere_in_water_um2_per_um3": {"400 to 700 nm": 12, "700 to 1350 nm": 4.8}, "mean_interband_ε2_from_800_to_2500_nm": 22}, "ground_state": {"method": "r²SCAN", "program": "dft", "energy_above_hull_meV_per_atom": 70, "magnetic_order": "none"}, "notes_on_the_results": {"notes": ["The free electrons' plasma energy is 7.35 eV (7.6 across c and 6.7 along c). The plasmon is given for light polarised across c, where the crystal conducts best. That polarisation's ε₁ first rises through zero at 2.04 eV, but with an ε₂ of 19 that is too damped to count as a plasmon. The lowest zero that is sharp, or has little loss, is the plasmon at 15.10 eV.", "Up to 8 eV, the mean ε₂ of the transitions between bands has a local peak of 23 at 5.1 eV. For light polarised across c, the ε₂ of the transitions between bands is already over 1 at 0.3 eV, the lowest energy that is looked at, so no onset is given. A clear window, in which it stays under 1 just above the plasmon, is looked for only where the plasmon lies under 5 eV.", "Between 0.5 and 5 eV, a small sphere of it in water absorbs with its most prominent peak at 4.23 eV, where its cross-section for each volume is 28 μm² per μm³ and ε is 1.9 + 14i for the polarisation that absorbs most. The sphere's plasmon needs ε₁ near −3.5 and a small ε₂.", "From 3.51 eV to 3.85 eV, ε₁ is negative for one polarisation and positive for another. But to count as hyperbolic it has to be larger in size than ε₂ in both, and no such range is 0.05 eV wide. Within that stretch it comes nearest at 3.68 eV, where ε is −0.43 + 16i across c and 0.96 + 17i along c."]}, "run_times": {"this_property": ["r²SCAN single point with independent-particle optics (6 atoms, 588 k-points, 147-point k-mesh for the optics, 102 bands, k·p interpolation between the k-points): 71 s on 4 vCPUs (AMD EPYC)."]}}